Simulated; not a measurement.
{"formula": "FePd3Cu2", "space_group": "P4/mmm", "property": "Bader charges", "method": {"name": "r²SCAN, with Bader's analysis of the density", "program": "our DFT code", "known_error": "In our tests on over 100 crystals, our DFT code's and VASP's mean charges of an element differed by 0.01 e in the median, and by about 0.3 e at most, in perchlorates, where our DFT code's match a calculation with all the electrons."}, "notes": ["Sites are numbered by element in the order of the structure's list, and are given only where an element's atoms differ by 0.05 e or more.", "A Bader charge is not an oxidation state: in a salt it's usually smaller, and in an alloy it also counts how the atoms share the space.", "Our own script averages the atoms' charges, and gives any maximum of the density on a bond between two like atoms of a non-metal or metalloid to those atoms.", "Electrons between the atoms, as in an electride, count as an atom's unless the density has a maximum there.", "The remaining notes are on the crystal's structure and ground state.", "r²SCAN puts the magnetic metals Cr, Fe and Co too low in energy beside many of their compounds, so one that has been made can seem unstable, most of all where that element is among its competing phases.", "r²SCAN can give a metal moments that are too large, or that the real one lacks, and can choose the wrong order."], "caution": "The crystal's structure or ground state is in some doubt; see the notes after the results.", "structure": {"cell": {"a": 3.042, "c": 8.718}, "sites": [["Fe", "1a", 0, 0, 0], ["Pd", "1d", 0.5, 0.5, 0.5], ["Pd", "2h", 0.5, 0.5, 0.1666], ["Cu", "2g", 0, 0, 0.3362]], "relaxed_in": "r²SCAN", "starting_structure": "a calculated one from the Alexandria database"}, "values": {"mean_charges_e": {"Fe": 0.78, "Pd": -0.4, "Cu": 0.21}, "charges_of_unlike_sites_e": {"Pd1": -0.28, "Pd2": -0.46}, "mean_basin_volumes_Å3": {"Fe": 10.4, "Pd": 16.0, "Cu": 11.1}}, "ground_state": {"method": "r²SCAN", "program": "our DFT code", "energy_above_hull_meV_per_atom": 9, "magnetic_order": "ferromagnetic"}, "notes_on_the_results": {"notes": ["The remaining notes are on the crystal's structure and ground state.", "The crystal's relaxation moved far from the starting structure."]}, "run_times": {"this_property": ["Our DFT code, r²SCAN single point with Bader charges (6 atoms, 1,024 k-points, spin-polarised): 55 s on 4 vCPUs (AMD EPYC)."]}}